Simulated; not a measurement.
{"series": "Capture at the (+2/+1) level of interstitial Mo, in several hosts", "what_changes": "the host", "about": "These values are gathered from the members' own records, and the series may have further members that aren't given here. A pair of members is compared in the methods that have both. The methods disagree on it if two put it in opposite orders, each by more than any stated margin, and it's otherwise too close to tell if one is within that margin. Signs are counted likewise. A percentage is null where the mean size is within the margin. Agreement between methods doesn't show that they're right.", "quantities": [{"quantity": "the level above the valence band, in eV", "methods_and_checks": ["DFT, in supercells of 120 to 224 sites, with the screened hybrid HSE06, r²SCAN with 1/ε∞ of exact exchange (DD-r²SCAN), the middle-range hybrid HISS and plain r²SCAN. Each has its own band edges and its own curves, along the line between the two charges' minima. A small v is a vacancy. HSE06's levels passed their lab check, missing 55 measured ones, mostly in Si, Ge and GaN, by 0.13 eV on average (10% of the gap), while HISS's and r²SCAN's failed it. HSE06's differences within a host missed by 0.14 eV, nearly their own mean size, its only three in oxides were about 0.4 eV too shallow, and no gate oxide or silicon nitride was checked."], "members": [{"member": "Mo_i in zinc-blende GaAs", "HSE06": 0.37, "DD-r²SCAN": 0.37, "HISS": 0.54, "r²SCAN": 0.19}, {"member": "Mo_i in 4H-SiC", "note": "Its own record has further notes.", "HSE06": 0.87, "HISS": 1.18, "r²SCAN": 0.52}, {"member": "Mo_i in wurtzite GaN", "note": "Its own record has further notes.", "HSE06": 2.42, "DD-r²SCAN": 2.69, "HISS": 2.86, "r²SCAN": 1.91}, {"member": "Mo_i in monoclinic HfO₂", "note": "Its own record has further notes.", "HSE06": 3.56, "DD-r²SCAN": 4.13, "HISS": 4.31, "r²SCAN": 2.77}, {"member": "Mo_i in α-Al₂O₃", "HSE06": 5.09, "DD-r²SCAN": 6.33, "HISS": 5.85, "r²SCAN": 4.38}]}, {"quantity": "the mean of the two charges' relaxation energies, in eV", "methods_and_checks": ["DFT, in supercells of 120 to 224 sites, with the screened hybrid HSE06, r²SCAN with 1/ε∞ of exact exchange (DD-r²SCAN), the middle-range hybrid HISS and plain r²SCAN. Each has its own band edges and its own curves, along the line between the two charges' minima. A small v is a vacancy. These missed their lab check: 20 in HSE06, mostly in GaN, were too large by 0.17 eV on average (53% of their mean), as an offset and not a factor, though changes within a host were good to 28%."], "members": [{"member": "Mo_i in zinc-blende GaAs"}, {"member": "Mo_i in 4H-SiC", "note": "Its own record has further notes.", "HSE06": 0.3, "DD-r²SCAN": 0.3, "r²SCAN": 0.27}, {"member": "Mo_i in wurtzite GaN", "note": "Its own record has further notes.", "DD-r²SCAN": 0.7, "HISS": 0.72, "r²SCAN": 0.62}, {"member": "Mo_i in monoclinic HfO₂", "note": "Its own record has further notes.", "HSE06": 0.89, "DD-r²SCAN": 0.92, "HISS": 0.95}, {"member": "Mo_i in α-Al₂O₃", "HSE06": 1.12, "DD-r²SCAN": 1.17, "HISS": 1.17, "r²SCAN": 1.1}]}, {"quantity": "the classical barrier to capturing an electron, in eV, where the level is in the gap and the curves give one under 2.5", "methods_and_checks": ["DFT, in supercells of 120 to 224 sites, with the screened hybrid HSE06, r²SCAN with 1/ε∞ of exact exchange (DD-r²SCAN), the middle-range hybrid HISS and plain r²SCAN. Each has its own band edges and its own curves, along the line between the two charges' minima. A small v is a vacancy. These missed their lab check: half of 16 in HSE06 were 0.12 to 2.3 eV where the measured activation energy is under 0.09, so a high one doesn't show that the real capture is slow."], "members": [{"member": "Mo_i in zinc-blende GaAs", "note": "HSE06's, DD-r²SCAN's, HISS's and r²SCAN's rest on an extended curve."}, {"member": "Mo_i in 4H-SiC", "note": "Its own record has further notes. HSE06's is over 2.5."}, {"member": "Mo_i in wurtzite GaN", "note": "Its own record has further notes. HSE06's and DD-r²SCAN's rest on an extended curve.", "HSE06": 0.01, "DD-r²SCAN": 0.05, "r²SCAN": 0.01}, {"member": "Mo_i in monoclinic HfO₂", "note": "Its own record has further notes. r²SCAN's rests on an extended curve."}, {"member": "Mo_i in α-Al₂O₃", "note": "HSE06's, DD-r²SCAN's, HISS's and r²SCAN's rest on an extended curve."}]}, {"quantity": "the classical barrier to capturing a hole, in eV, where the level is in the gap and the curves give one under 2.5", "methods_and_checks": ["DFT, in supercells of 120 to 224 sites, with the screened hybrid HSE06, r²SCAN with 1/ε∞ of exact exchange (DD-r²SCAN), the middle-range hybrid HISS and plain r²SCAN. Each has its own band edges and its own curves, along the line between the two charges' minima. A small v is a vacancy. These missed their lab check: half of 16 in HSE06 were 0.12 to 2.3 eV where the measured activation energy is under 0.09, so a high one doesn't show that the real capture is slow."], "members": [{"member": "Mo_i in zinc-blende GaAs", "note": "HSE06's, DD-r²SCAN's, HISS's and r²SCAN's rest on an extended curve.", "HSE06": 0.08, "DD-r²SCAN": 0.09, "r²SCAN": 0.0}, {"member": "Mo_i in 4H-SiC", "note": "Its own record has further notes. HSE06's, DD-r²SCAN's, HISS's and r²SCAN's rest on an extended curve.", "r²SCAN": 0.06}, {"member": "Mo_i in wurtzite GaN", "note": "Its own record has further notes. HSE06's is not found, as too few points count. r²SCAN's rests on an extended curve."}, {"member": "Mo_i in monoclinic HfO₂", "note": "Its own record has further notes."}, {"member": "Mo_i in α-Al₂O₃", "note": "HSE06's is over 2.5."}]}]}